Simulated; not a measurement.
{"subject": "Diffusion of one Au adatom on Rh(111) under 3% of biaxial compression", "series": ["Adatoms on Rh(111) under 3% of biaxial compression, in which the adatom changes", "Au adatoms on Rh(111), under strain, in which the biaxial strain changes"], "substrate": "The cell has Rh₆₄ and one adatom, in 10.37 × 10.37 Å at 60°, and is 22.1 Å high. It was cut from the fcc crystal (a = 3.780 Å in PBEsol), with close-packed rows along x, and its lowest 32 atoms are held. The clean slab was relaxed in each semilocal method, also from one random shake, which found nothing lower by over 0.02 eV. No other reconstruction was tried, whatever the real face does.", "method": {"PBEsol": "Plane-wave PAW in the DFT code, with a cutoff of 420 eV (the middle of a smooth one), 3 × 3 k-points centred on Γ, Gaussian smearing of 0.15 eV extrapolated to zero, and a dipole correction. Sites and saddles were run without spin, unless a test of each found a lower magnetic state. Each site and saddle is converged to 0.03 eV/Å on DFT's own forces, and each saddle's DFT curvature along its path is negative or nearly zero, unless a doubt says otherwise. Forces had an SCF tolerance of 1e-6 eV an atom, which is looser than the default. Each energy had the default, and the program's search for lower electronic states. In a magnetic slab that search keeps the order of the slab's moments.", "r²SCAN+rVV10": "Converged in the same way at its own lattice constant (+0.2%), with a cutoff of 450 eV. Its points began at PBEsol's, and it had no search of its own for other sites or paths.", "RPBE": "Converged in the same way at its own lattice constant (+1.9%), with a cutoff of 420 eV. Its points began at PBEsol's, and it had no search of its own for other sites or paths.", "search": "The learned potential PET-MAD-S v1.6.0 and then PET-OMAD-S v1.0.0, corrected to this case's 9 PBEsol points, proposed the structures. From 6 unlike places it found 2 sites and traced 2 paths between sites, and 4 exchanges with one surface atom, of which DFT followed the lowest if it came within about 0.6 eV of the hops. Every energy here is DFT's, but which sites a saddle joins, and the stability of each point in other directions, rest on that corrected potential. An exchange that DFT didn't follow can still end far below the adatom's lowest site.", "left_out": "The energies have no zero-point or thermal part, and no spin–orbit coupling. The cell is neutral, and the surface has no defects but those named."}, "known_errors": ["No measurement on a strained, capped, alloyed or partly covered metal was compared. Against 87 measured barriers on flat faces, mostly of metals, r²SCAN+rVV10's median error is 26% (0.08 eV), more often too high than too low, which misses our mark of 20%. Between cases that share an adatom or a substrate and differ by over 0.1 eV, it has the right order in 169 of 186 pairs, with a mean error of 47% of the mean difference. The measurements have errors too, and those of different laboratories sometimes differ severalfold. On the 67 that all three have, the median errors are 25% in r²SCAN+rVV10, 26% in PBEsol and 19% in RPBE.", "Against 26 measured adsorption energies of metal atoms, nearly all on metals, r²SCAN+rVV10's median error is 26% (0.53 eV; always guessing the measured median gives 15%), and it binds too strongly in 21. That misses our mark of 10%.", "A harder search from other starts, begun on another potential, was made for 24 random cases of this sort. It changed none of 31 barriers by over 0.03 eV, and 2 more had a value in only one of the searches. Rearranged structures are only met by chance, and it met one over 0.1 eV below the usual search's lowest in 1 of those cases. In one its lowest site was 1.6 eV (20%) higher.", "In 15 random cases on flat metals, two more layers with a finer k-mesh and more vacuum changed barriers by a mean of 0.01 eV (2% of their mean size) and at most 0.03 eV, and adsorption energies by a mean of 0.04 eV (1% or less of their mean size) and at most 0.14 eV. In 1 case the larger cell gave no barrier. In one more the two cells' lowest sites were unlike structures, 2.8 eV apart.", "In 11 random cases on flat metals, a wider cell changed barriers by a mean of 0.01 eV (3% of their mean size) and at most 0.07 eV, and adsorption energies by a mean of 0.04 eV (1% of their mean size) and at most 0.11 eV. In one more the two cells' lowest sites were unlike structures, 1.1 eV apart."], "meanings": "An adsorption energy is from the clean slab and the free atom, and is negative where the atom binds. A barrier for hopping is the highest saddle on the lowest route that was found from the adatom's lowest site to a copy of it, less that site's energy. A structure counts as rearranged, and not as a site, if an atom of the slab has left its place, or if the adatom lies over 2 Å below where it would touch the slab from above (by covalent radii).", "doubts": ["Some of these results are doubtful; see the notes after them."], "energies_eV": {"barrier for hopping, in the easiest direction": {"PBEsol": 0.122, "r²SCAN+rVV10": 0.118, "RPBE": 0.097}, "adsorption energy": {"PBEsol": -3.259, "r²SCAN+rVV10": -3.385, "RPBE": -2.377}}, "agreement_between_methods": ["The barrier for hopping spans 0.025 eV among these 3 methods, or 22% of their mean size.", "The adsorption energy spans 1.008 eV among these 3 methods, or 34% of their mean size.", "They agree on the sign of each energy that more than one of them gives."], "rates_per_second": {"about": "At 25, 100, 250 and 400 °C, for crossing one copy of that saddle from the site that its barrier counts from, by transition-state theory with no tunnelling or recrossing. Every method takes PBEsol's prefactors, which treat the adatom alone, on a held slab, as a quantum harmonic oscillator. The prefactors haven't been checked against measurements, and an error of 0.1 eV in a barrier changes a rate 49-fold at 25 °C and 5.6-fold at 400 °C.", "hopping, in the easiest direction": {"prefactor": "1.1e12, 1.1e12, 1.1e12, 1.1e12 (from vibrations of 1.5, 1.5 and 3.7 THz at the site, and 1.9 and 3.8 THz across the saddle)", "note": "The barrier is under 3 kT from 250 °C in PBEsol, r²SCAN+rVV10 and RPBE. The motion is then no longer by separate hops, and the rate is only a scale.", "PBEsol": "9.8e9, 2.5e10, 7.5e10, 1.4e11", "r²SCAN+rVV10": "1.1e10, 2.9e10, 8.2e10, 1.5e11", "RPBE": "2.6e10, 5.5e10, 1.3e11, 2.1e11", "fastest_over_slowest": "2.6, 2.2, 1.7, 1.5"}}, "routes_in_PBEsol": {"barrier for hopping, in the easiest direction": "Routes of this height span the whole plane. On the corrected potential one of them has 2 moves, of 1.5 and 1.5 Å, and advances by (-1.3, -2.2) Å."}, "sites_and_saddles_in_PBEsol": {"lowest site": {"place": "an fcc hollow (above no atom of the second layer)", "nearest_neighbours_A": "3 Rh at 2.64", "height_over_the_clean_slab's_outermost_atom_A": 2.17, "most_displaced_atom_of_the_slab": "Rh, by 0.03 Å", "adatom's_Bader_charge_e": -0.13, "adatom's_Hirshfeld_moment_muB": 0.0, "change_in_the_work_function_eV": -0.36, "atoms_around_the_adatom_A": "Au 0.00 0.00 0.00; Rh 0.00 1.52 -2.16; Rh 1.32 -0.76 -2.16; Rh -1.32 -0.76 -2.16; Rh 2.60 1.50 -2.16; Rh -2.60 1.50 -2.16; Rh 0.00 -3.00 -2.16"}, "saddle of the hop": {"energy_over_the_lowest_site_eV": 0.122, "place": "a bridge", "nearest_neighbours_A": "2 Rh at 2.58, 1 Rh at 3.05", "height_over_the_clean_slab's_outermost_atom_A": 2.19, "most_displaced_atom_of_the_slab": "Rh, by 0.05 Å", "adatom's_Bader_charge_e": -0.13, "adatom's_Hirshfeld_moment_muB": 0.0, "change_in_the_work_function_eV": -0.35, "adatom's_rough_share_of_the_motion_along_the_path": 0.98, "atoms_around_the_adatom_A": "Au 0.00 0.00 0.00; Rh -0.72 1.12 -2.21; Rh 0.61 -1.19 -2.21; Rh 1.88 1.08 -2.14; Rh -2.00 -1.16 -2.15; Rh 0.59 3.35 -2.19; Rh 3.19 -1.16 -2.19; Rh -3.31 1.09 -2.19; Rh -0.71 -3.41 -2.19"}, "other site 1": {"energy_over_the_lowest_site_eV": 0.048, "place": "an hcp hollow (above an atom of the second layer)", "nearest_neighbours_A": "3 Rh at 2.65", "height_over_the_clean_slab's_outermost_atom_A": 2.18, "most_displaced_atom_of_the_slab": "Rh, by 0.03 Å", "adatom's_Bader_charge_e": -0.12, "adatom's_Hirshfeld_moment_muB": 0.0, "change_in_the_work_function_eV": -0.35, "atoms_around_the_adatom_A": "Au 0.00 0.00 0.00; Rh -1.31 0.76 -2.17; Rh 1.32 0.76 -2.17; Rh 0.00 -1.52 -2.17; Rh -2.60 -1.50 -2.18; Rh 0.00 3.00 -2.18; Rh 2.60 -1.50 -2.18"}}, "clean_surface": {"work_function_eV": {"PBEsol": 5.37, "r²SCAN+rVV10": 5.32, "RPBE": 5.04}, "top_layer's_d_band_centre_from_the_Fermi_level_eV": {"PBEsol": {"Rh": -2.06}}, "largest_Hirshfeld_moment_of_an_atom_muB": {"PBEsol": 0.0, "r²SCAN+rVV10": 0.25, "RPBE": 0.0}}, "free_atom": {"moment_muB": {"PBEsol": 1.0, "r²SCAN+rVV10": 1.0, "RPBE": 1.0}}, "notes_on_the_results": {"doubts": ["The clean slab is magnetic in r²SCAN+rVV10 (up to 0.25 μB on an atom), but not in PBEsol and RPBE. That magnetism may be an error of the functional, which its values then carry."]}, "run_times": ["r²SCAN+rVV10 relaxation of a bulk metal in the DFT code (1 atoms): 9 s on 8 vCPUs (AMD EPYC).", "r²SCAN+rVV10 relaxation of a clean slab (64 atoms): 1,235 s on 16 vCPUs (AMD EPYC).", "PBEsol relaxation of a bulk metal in the DFT code (1 atoms): 8 s on 8 vCPUs (AMD EPYC).", "PBEsol relaxation of a clean slab, 2 runs (64 atoms): 168 to 600 s each on 16 vCPUs (Intel Xeon).", "search for sites and paths on the learned potential PET-MAD-S v1.6.0 (65 atoms): 140 s on 8 vCPUs (Intel Xeon).", "PBEsol single points that steer the search in the DFT code, 2 runs (65 atoms): 10 to 14 s each on one H100.", "search for sites and paths on the learned potential PET-OMAD-S v1.0.0, corrected to the DFT points so far, 2 runs (65 atoms): 94 to 146 s each on 8 vCPUs (AMD EPYC).", "PBEsol points that settle a minimum, and its search for lower states, in the DFT code, 2 runs (65 atoms): 25 to 31 s each on one H100.", "PBEsol points that settle a saddle, and its search for lower states, in the DFT code (65 atoms): 28 s on one H100.", "PBEsol single point of a clean slab, with the search for lower states, in the DFT code (64 atoms): 318 s on 16 vCPUs (AMD EPYC).", "PBEsol states of a free atom in the DFT code (1 atoms): 10 s on 8 vCPUs (AMD EPYC).", "PBEsol single points for the adatom's vibrations in the DFT code, 2 runs (65 atoms): 22 to 31 s each on one H100.", "r²SCAN+rVV10 single point of a clean slab, with the search for lower states, in the DFT code (64 atoms): 575 s on 16 vCPUs (Intel Xeon).", "r²SCAN+rVV10 states of a free atom in the DFT code (1 atoms): 21 s on 8 vCPUs (AMD EPYC).", "r²SCAN+rVV10 points that settle a minimum, and its search for lower states, in the DFT code, 2 runs (65 atoms): 34 to 48 s each on one H100.", "r²SCAN+rVV10 points that settle a saddle, and its search for lower states, in the DFT code (65 atoms): 46 s on one H100.", "RPBE relaxation of a bulk metal in the DFT code (1 atoms): 8 s on 8 vCPUs (AMD EPYC).", "RPBE relaxation of a clean slab, 2 runs (64 atoms): 70 to 372 s each on 16 vCPUs (AMD EPYC, Intel Xeon).", "RPBE single point of a clean slab, with the search for lower states, in the DFT code (64 atoms): 419 s on 16 vCPUs (Intel Xeon).", "RPBE states of a free atom in the DFT code (1 atoms): 9 s on 8 vCPUs (AMD EPYC).", "RPBE points that settle a minimum, and its search for lower states, in the DFT code, 2 runs (65 atoms): 25 to 38 s each on one H100.", "RPBE points that settle a saddle, and its search for lower states, in the DFT code (65 atoms): 30 s on one H100."]}